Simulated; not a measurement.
{"formula": "Sr2Ni3AgSb4", "space_group": "P-4m2", "property": "plasma frequency and Fermi velocity", "method": {"name": "r²SCAN", "program": "The DFT code and BoltzTraP2 26.3.1", "known_error": "In our tests on 28 metals, its plasma frequencies missed the measured ones by 13% in the median and were mostly too high, most of all in the magnets Fe and FeSn, at 1.7 and 2.6 times the measured."}, "notes": ["BoltzTraP2 interpolated the bands from 605 irreducible k-points. The sums over the Fermi surface are at 300 K, without spin–orbit coupling. The plasma frequency is Drude's, unscreened. All electrons are taken to have one mean free path λ, which isn't calculated. Correlations that make electrons heavier are left out."], "structure": {"cell": {"a": 4.565, "c": 10.47}, "sites": [["Sr", "2g", 0, 0.5, 0.2486], ["Ni", "1a", 0, 0, 0], ["Ni", "2g", 0, 0.5, 0.6149], ["Ag", "1b", 0.5, 0.5, 0], ["Sb", "1c", 0.5, 0.5, 0.5], ["Sb", "1d", 0, 0, 0.5], ["Sb", "2g", 0, 0.5, 0.8578]], "relaxed_in": "r²SCAN", "starting_structure": "a calculated one from the Alexandria database"}, "values": {"plasma_frequency_eV": 3.78, "rms_fermi_velocity_1e5_m_per_s": 5.27, "resistivity_times_mean_free_path_1e-16_ohm_m2": 19.2, "lowest_plasma_frequency_eV": 3.21, "highest_plasma_frequency_eV": 4.04, "resistivity_times_mean_free_path_along_best_axis_1e-16_ohm_m2": 16.7, "resistivity_times_mean_free_path_along_worst_axis_1e-16_ohm_m2": 27.4}, "ground_state": {"method": "r²SCAN", "program": "dft", "energy_above_hull_meV_per_atom": 56, "magnetic_order": "none"}, "notes_on_the_results": {"notes": ["The plasma frequency is 4.04 eV in the ab plane and 3.21 along c, with a root mean square of 3.78. On their own k-mesh, these sums have 0.43 states per eV and atom at the Fermi level.", "The resistivity times λ is 16.7 × 10⁻¹⁶ Ω m² in the ab plane and 27.4 along c, with a harmonic mean of 19.2."]}, "run_times": {"this_property": ["r²SCAN single point with band energies (10 atoms, 196 k-points, bands at 42 k-points): 27 s on 4 vCPUs (AMD EPYC).", "r²SCAN single point with band energies, 6 runs (10 atoms, 196 k-points): from 16 s (bands at 105 k-points) to 41 s (bands at 320 k-points) on 16 vCPUs (AMD EPYC), summing to 3.0 min.", "BoltzTraP2, band interpolation and Boltzmann transport, 4 runs (10 atoms): from 4 s (5 bands, 42 irreducible k-points) to 6 s (7 bands, 605 irreducible k-points) on 4 vCPUs, summing to 20 s.", "Together these used 51 vCPU-minutes."]}}